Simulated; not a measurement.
{"film": "amorphous Ga–Zn oxide (Ga:Zn = 1:5)", "defect": "an oxygen vacancy", "method": "Plane-wave PAW DFT in VASP 6.6.1, with the potentials In_d, Ga_d_GW, Zn, O and H, at 450 eV, in a periodic amorphous cell of about 72 metal atoms, made self-consistent at the one k-point (¼, ¼, ¼). Each run begins with a rough one in PBEsol, which in a charged cell gives a BRMIX warning, as it starts from neutral atoms. Every run is a single point at a structure that r²SCAN relaxed in our DFT code, in a cell that a learned potential had quenched. A defect's structure is a minimum from a search about one site. It needn't be the lowest there, nor its charge the stable one. The cell has one defect for about 100 O, and a uniform background cancels any charge. Its O are matched to the perfect film's by the least movement, which also names any vacant site, and a distance from the defect is from the nearest of that site and its H. r²SCAN and LAK are meta-GGAs, and HSE06 is a screened hybrid. A quadrupole coupling, as NMR sees it, is C_Q = eQV_zz/h, where V_zz is the largest principal value in size of the electric field gradient at the nucleus, with the atoms at rest and no spin. η is that tensor's asymmetry, from 0 to 1, and near 1 the sign of C_Q means little. Q is 2.85783 for ²H, −25.58 for ¹⁷O, 772 for ¹¹⁵In, 107 for ⁷¹Ga and 122 for ⁶⁷Zn, in mb (Pyykkö, Mol. Phys. 116, 1328, 2018), the last good to 8%. The cores are frozen, so their polarisation is left out. The atoms described are any H, any hydroxyl's O, the nearest metal to any H on metal and, where electrons are trapped, the nearby metal or pair of metals whose spheres gain most s electrons in r²SCAN. Beside an H, those must also match the metals that hold the electrons in our DFT code. If that leaves no O or no metal, the most changed one is added, which is that within 4 Å whose 1s level the defect moves most, up or down. In, Ga and Zn count as bonded to O within 2.65, 2.35 and 2.5 Å, and to H within 2.45, 2.2 and 2.25, and H to O within 1.3.", "film's_making": "The film is modelled by 7 cubic, periodic and stoichiometric cells of 150 atoms, with no surface and no hydrogen of their own. A learned potential cooled each from a melt, at 30 K/ps from 1,900 to 700 K, at no pressure. Most compositions were cooled more slowly, but those like this one then tend to crystallise. 1 more of this film's cells was dropped for beginning to crystallise. r²SCAN relaxed the cells to zero pressure, though a cube keeps a shear stress of about 1 GPa, and aged them: it put a vacancy (neutral, and +2) or a proton at each O, or a hydride beside each metal atom, relaxed, undid that and relaxed again, and kept any form that was over 0.04 eV lower with no O–O or metal–metal bond. A wider search can still find lower ones. A sputtered or ALD film isn't made so, and its structure may differ.", "known_errors": "Against PySCF's r²SCAN with all electrons in 11 small molecules, the gradients at In, Ga and Zn were on average 10 to 12% too small with the usual potentials, and 2 to 4% with semicore ones, which free the next s and p shells. With either they were about 4% too small at O, and 3% too large at H. In four cells of amorphous InGaZnO₄, semicore potentials raised In's by 10%, Ga's by 9% and Zn's by 4%. No value here is corrected for that. In five defects' cells with the usual potentials, a cutoff of 600 eV or four k-points moved an element's in r²SCAN by under 1% on average. No larger cell was tried, and no second code has repeated a film.", "lab_check": "Against seven measured couplings of Zn, Ga and O in crystalline oxides and hydroxides, r²SCAN's median miss was 20%, which misses our bar of 15%, LAK's 20% and HSE06's 18%. r²SCAN's were 20 to 26% too small at three Ga, 43% at the one Zn, and up to 17% too large at three O. With semicore potentials, which we tried afterwards, its median miss was 18%. We found none at In or H, or in a film.", "series": "Quadrupole couplings: oxygen vacancies in amorphous Ga–Zn oxide (Ga:Zn = 1:5)", "cell": {"name": "cell 2, site 142", "atoms_with_no_defect": "Ga12 Zn60 O78", "side_Å": 12.43, "film's_density_g/cm³": 5.27}, "charge": "+2", "metals_about_the_vacant_site_in_the_perfect_film": "Zn4", "atoms_within_4_Å_of_the_defect_or_described_below,_by_their_numbers_in_this_cell,_xyz_in_Å": "the vacant site: 0.00 0.00 0.00; Zn 36: 1.85 -1.01 1.22; Zn 29: -0.17 1.77 -1.74; Zn 21: -2.26 0.47 1.04; Zn 55: 0.20 -2.24 -1.45; O 143: 1.72 -2.27 -0.27; O 87: -1.44 -2.59 -0.53; O 125: -1.51 -0.26 2.62; O 112: -1.57 0.93 -2.61; O 134: 0.12 3.16 -0.53; O 114: 1.51 1.28 -2.55; O 121: -3.21 -0.28 -0.36; O 102: 1.02 -2.34 2.27; O 78: 2.99 0.25 1.86; Zn 38: 2.45 2.04 1.74; O 104: -0.08 -1.67 -3.26; O 95: 0.40 2.73 2.41; Zn 70: -0.98 3.40 1.08; Zn 19: -0.47 -1.84 3.22; O 110: -2.45 2.27 1.69; Zn 60: -1.06 1.67 3.19; Ga 7: -2.99 -2.00 -1.23; Zn 40: 1.45 -0.48 -3.55; Zn 30: -3.23 1.32 -1.75", "about_this_form": ["A wider search in r²SCAN has since found a lower form at this site and charge."], "nuclei": [{"nucleus": "¹⁷O of atom 143", "is": "the most changed O within 4 Å", "neighbours_(and_how_many_O_each_metal_has)": "Zn at 1.93 Å (4 O), Zn at 1.95 Å (3 O), Ga at 1.96 Å (4 O), Zn at 1.97 Å (4 O)", "from_the_defect_Å": 2.86, "in_the_perfect_film": "Ga at 1.89 Å (4 O), Zn at 1.91 Å (4 O), Zn at 1.98 Å (4 O), Zn at 2.08 Å (4 O)", "moved_from_there_Å": 0.03, "in_the_perfect_film_in_r²SCAN": {"C_Q_MHz": -2.23, "η": 0.73}, "C_Q_MHz": {"r²SCAN": 2.34, "LAK": 2.32, "HSE06": 2.34}, "η": {"r²SCAN": 0.41, "LAK": 0.4, "HSE06": 0.42}}, {"nucleus": "⁶⁷Zn of atom 36", "is": "the most changed metal within 4 Å", "neighbours": "O at 1.82, 1.89 and 1.95 Å; nearest metal Ga at 2.66 Å", "from_the_defect_Å": 2.43, "in_the_perfect_film": "O at 1.90, 1.95, 1.98 and 2.08 Å; nearest metal Zn at 2.81 Å", "moved_from_there_Å": 0.51, "in_the_perfect_film_in_r²SCAN": {"C_Q_MHz": 27.0, "η": 0.41}, "C_Q_MHz": {"r²SCAN": 52.5, "LAK": 52.9, "HSE06": 53.7}, "η": {"r²SCAN": 0.62, "LAK": 0.6, "HSE06": 0.67}}], "other_atoms_within_4_Å": {"columns": "the atom (and its neighbours), its distance from the defect in Å, C_Q in MHz in the perfect film in r²SCAN, the same here in r²SCAN, LAK and HSE06, and η here in r²SCAN", "rows": ["Zn 29 (3 O, was 4 O) 2.48 17.2 55.9 56.8 57.0 0.28", "Zn 21 (3 O, was 4 O) 2.54 22.2 56.4 57.2 57.1 0.29", "Zn 55 (4 O) 2.68 14.7 36.5 37.3 37.1 0.22", "O 87 (GaZn2) 3.01 -3.60 -3.65 -3.39 -3.84 0.69", "O 125 (Zn4) 3.03 1.78 3.04 2.86 3.12 0.31", "O 112 (Zn3, was Zn4) 3.19 5.17 3.59 3.32 3.73 0.85", "O 134 (Zn4) 3.21 -1.61 -2.51 -2.39 -2.56 0.41", "O 114 (Zn4) 3.23 -2.26 1.27 1.13 1.37 0.78", "O 121 (Ga2Zn2) 3.24 2.46 3.02 2.91 3.12 0.62", "O 102 (GaZn2) 3.42 4.03 4.80 4.48 5.01 0.58", "O 78 (Zn4) 3.53 1.48 2.55 2.41 2.63 0.54", "Zn 38 (4 O, was 3 O) 3.63 58.9 28.7 29.2 29.2 0.53", "O 104 (GaZn3) 3.67 -2.79 -2.57 -2.46 -2.61 0.13", "O 95 (GaZn3, was GaZn2) 3.67 -4.41 -2.75 -2.51 -2.89 0.54", "Zn 70 (4 O) 3.70 -15.6 19.4 19.8 19.8 0.72", "Zn 19 (4 O) 3.74 -25.7 -23.6 -23.7 -24.6 0.86", "O 110 (Zn4) 3.74 -2.90 2.80 2.66 2.88 0.67", "Zn 60 (4 O) 3.75 31.0 29.4 29.8 29.9 0.84", "Ga 7 (4 O) 3.80 29.7 30.0 29.9 31.1 0.64", "Zn 40 (4 O) 3.86 22.6 23.0 23.5 23.3 0.43", "Zn 30 (4 O) 3.90 -31.7 37.9 38.6 38.6 0.92"]}, "run_times": ["r²SCAN ground state, with core levels and field gradients, in VASP, 2 runs (149 to 150 atoms): 541 to 610 s each on 16 vCPUs (AMD EPYC).", "LAK ground state, with core levels and field gradients, in VASP (149 atoms): 420 s on 16 vCPUs (Intel Xeon).", "HSE06 ground state, with core levels and field gradients, in VASP (149 atoms): 1,880 s on 16 vCPUs (AMD EPYC)."]}